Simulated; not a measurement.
{"formula": "CsH", "space_group": "Fm-3m", "property": "a structure, formation energy and energy above competing phases from up to four learned potentials", "method": {"name": "a look by learned potentials, starting from the crystal as relaxed in r²SCAN+rVV10", "program": "UPET 0.3.1; MACE 0.3.16; ASE 3.30", "run_in": "the learned potential PET-MAD", "as_run": ["Learned potentials relaxed the crystal again, with its symmetry kept, so the structure and all values here come from their relaxations and not from DFT's. They give no moments and no gap. This is PET-MAD's structure."], "in_general": "Up to four learned potentials, and not DFT, relax the crystal, its elements and its likeliest competing phases: PET-MAD 1.6 and PET-OMATPES, which learned r²SCAN, and PET-OMat and MACE-MPA-0, which learned PBE. The first that suits it gives the values. None has dispersion or tells magnetic orders apart. For nine in ten dense, nonmagnetic crystals, volume was within 1% of r²SCAN's, and energy above competing phases within 25 meV per atom. ASE relaxes each structure, and our own scripts compare their energies. A gas is taken as a solid, with a fixed correction to r²SCAN's gas in the potentials that learned that functional."}, "notes": ["potential | learned from | space group | volume (Å³ per atom) | formation energy (eV per atom) | height above the lowest mixture (meV per atom) | height above the formula's lowest other listed structure (meV per atom)", "Fixed settings of the potentials' relaxations of a crystal and its competing phases, unless a run says otherwise: BFGS moves the atoms and the cell together, in steps of up to 0.15 Å, until the forces are under 0.003 eV/Å or ten energies in a row lie within 0.04 meV per atom. It stops after 300 steps, or fewer in a cell of over 20 atoms, and has then settled only if its energy moved by under 2 meV per atom in the last fifth of those steps."], "values": {"volume_in_a_learned_potential_at_its_own_relaxed_structure_in_Å³_per_atom": 32.35, "formation_energy_in_a_learned_potential_at_its_own_relaxed_structures_in_eV_per_atom": -0.26, "energy_above_competing_phases_in_a_learned_potential_at_its_own_relaxed_structures_in_meV_per_atom": -71}, "structure": {"cell": {"a": 6.285}, "sites": [["Cs", "4a", 0, 0, 0], ["H", "4b", 0.5, 0.5, 0.5]], "relaxed_in": "r²SCAN+rVV10", "starting_structure": "a measured one from the Crystallography Open Database"}, "notes_on_the_results": {"notes": ["Learned potentials relaxed the crystal again, with its symmetry kept, so the structure and all values here come from their relaxations and not from DFT's. They give no moments and no gap. This is PET-MAD's structure.", "Relaxed CsH: space group Fm-3m, 2 atoms in the primitive cell, 32.35 Å³ per atom, 3.44 g/cm³", "{\"group\": \"Fm-3m\", \"cell\": {\"a\": 6.373}, \"sites\": [[\"Cs\", \"4a\", 0, 0, 0], [\"H\", \"4b\", 0.5, 0.5, 0.5]]}", "Neighbours: Cs has 6 H at 3.19 Å [CsH₆ octahedron]. H has 6 Cs at 3.19 Å.", "PET-MAD | r²SCAN | Fm-3m | 32.35 | −0.260 | −71 | 0", "PET-OMATPES | r²SCAN | Fm-3m | 32.66 | −0.271 | −56 | −28", "PET-OMat | PBE | Fm-3m | 33.42 | −0.160 | −67 | −54", "MACE-MPA-0 | PBE | Fm-3m | 31.95 | −0.139 | −58 | −49", "Each potential's energies are on its own scale. It relaxed the elements too, and the listed phases that were likeliest to compete: one compound of another formula and one other structure of this formula. In PET-MAD the energy above these competing phases is −71 meV per atom, which is the height above the mixture. The crystal lies within 5 meV per atom of the lowest other listed structure in that potential, which counts as a tie.", "In each potential, the lowest mixture is 92% Cs₆H₅ (from Alexandria, space group C2/m) and 8% elemental H (based on a solid in space group Cmce), by atoms. In each potential, the formula's lowest other listed structure is CsH (from the Materials Project, space group Pm-3m).", "Relaxing the crystal took 2 steps in PET-MAD, 2 steps in PET-OMATPES (from PET-MAD's result), 3 steps in PET-OMat and 2 steps in MACE-MPA-0."]}, "run_times": {"this_calculation": ["The learned potentials MACE-MPA-0, PET-MAD, PET-OMat and PET-OMATPES, relaxation in each, 7 runs: from 17 s (4 atoms) to 32 s (11 atoms) on 4 vCPUs, summing to 2.4 min."]}}